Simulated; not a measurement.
{"material": "amorphous La₂O₃", "defect": "C in place of La", "method": "These results are calculated by density functional theory, in the hybrid HSE06 unless a key names another functional. The film is modelled by 6 periodic cells, with no surface, which were chosen from 9 for a low energy and a wide gap. First the learned potential PET-MAD-S 1.6 quenched them from the melt at about 400 K/ps, with springs to keep hot anions from pairing. r²SCAN then aged each by keeping whichever of over 100 local disturbances lowered it, and r²SCAN+rVV10 relaxed it to zero stress. Plain r²SCAN then relaxed its atoms once more. Each site is a random La atom of a cell. The film only relaxes about the defect, and isn't melted or annealed with it, so an impurity that was there during growth may be bonded otherwise. Our plane-wave PAW DFT code relaxed each charge at fixed volume and spin, first in r²SCAN (500 eV) from distorted starts and from the neighbouring charges' structures, and then in HSE06 (450 eV) from the best of those, at Γ. Spin–orbit coupling and zero-point motion are left out. Charged cells have Kumagai and Oba's correction, and vertical levels that of Gake et al., both in our own code, with the film's dielectric constants from perturbation theory in r²SCAN, at Γ in one to three of its cells.", "known_error": "In our tests, mostly on vacancies, H and main-group guests in oxides and nitrides, a site's thermodynamic level in HSE06 moved by 0.05 eV in VASP at the same structures (root mean square), by 0.2 in a cell four times as large, and by 0.2 with 60% more starts, which moved a mean of six sites by 0.1. Most hardly moved, and a few by 1 eV or more. Those starts moved HSE06's vertical levels by 0.4 eV, and formation energies in both HSE06 and r²SCAN by 0.2, apart from two sites in Si₃N₄. Where we compared them, HSE06's gaps of such cells lay from about 1.5 eV under measured ones (SiO₂ and AlN) to about 1 over (Nb₂O₅), so whether a level near an edge is in a real film's gap isn't settled.", "check_against_measurements": "In HSE06, eleven vertical levels in amorphous oxides were 0.9 eV from measured absorption, photoemission and detrapping energies (root mean square), which misses our bar of 0.6, though an absorption also has the attraction that these leave out. The error in a change was 1.2 eV, against 2.1 for predicting none. HSE06's thermodynamic levels in two silicate glasses failed against redox potentials in melts: under 80% of pairs were in order, and changes were worse than predicting none. A melt compensates each charge and these cells don't, and the errors follow the defect's charge, by about 1 eV for each unit.", "definitions": "A level is the Fermi level at which two relaxed charges are equal in energy, whatever barrier lies between them. A vertical level keeps the atoms of its first charge, and has no attraction between electron and hole. Each method's edges are its own highest filled and lowest empty levels of the same cell with nothing added. They can be tail states, and they and the film's own traps can lie on the miscoordinated atoms that a fast quench leaves. U is the level at which a charge gains an electron less that at which it loses one. It is given only at sites where every carrier is on or beside the defect, and the spin on the C changes in both steps with no bond between anions made or broken, so its mean needn't be the difference of the mean levels. A carrier counts as spread if under about half of it lies in a sphere of 15 atoms' volume. So small a cell can't hold a shallow, hydrogen-like state. A state with no unpaired electron is spin-restricted. Each method has its own state of each charge, which is the lowest that it found, except that one with a spread carrier has to be 0.7 eV lower to count, and one with a carrier trapped elsewhere 0.5 eV. Charges that weren't tried can be lower, as the film itself can trap further carriers. A bond is any contact within 0.45 Å of the covalent radii's sum that no third atom bridges at over 80°. Formation energies have the Fermi level at the method's own valence edge, and exchange atoms with graphite and double hcp La. They leave out what the glass itself gained, where undoing the defect shows a gain. If the C held all the change, its formal valence would be the charge plus 3. An atom's spin or share is that in its Voronoi cell.", "charges_tried": ["+1", "0", "−1"], "site": "5 of 6", "place_angstrom": [4.81, 12.5, 3.65], "bonds_of_the_La_that_was_there_in_r2scan": "O at 2.27, O at 2.37, O at 2.38, O at 2.53, O at 2.53, O at 2.56 Å", "the_host_cells_atoms_by_number_of_bonds_in_r2scan": {"La": {"5": 8, "6": 17, "7": 15, "8": 2}, "O": {"3": 3, "4": 47, "5": 12, "6": 1}}, "structure_before_relaxing_made_from_the_r2scan_host": {"lattice_angstrom": [[12.421, 0.421, 0.186], [0.425, 12.312, 0.241], [0.185, 0.238, 12.143]], "positions_angstrom": {"La1": [4.16, 7.69, 5.84], "La2": [9.65, 11.9, 9.86], "La3": [10.95, 7.91, 4.19], "La4": [7.41, 8.99, 4.88], "La5": [1.46, 9.87, 4.12], "La6": [0.98, 8.54, 7.6], "La7": [1.62, 6.64, 2.17], "La8": [3.49, 9.17, 10.96], "La9": [10.35, 8.55, 9.67], "La10": [2.48, 11.75, 0.96], "La11": [3.89, 10.97, 7.68], "La12": [0.43, 1.17, 6.45], "La13": [2.88, 1.97, 9.9], "La14": [11.09, 0.85, 3.43], "La15": [5.96, 11.67, 10.76], "La16": [8.38, 11.49, 2.75], "La17": [4.83, 6.02, 12.04], "La18": [8.47, 5.75, 6.68], "La19": [6.52, 2.39, 9.13], "La20": [6.88, 8.6, 8.55], "La21": [10.77, 6.17, 0.32], "La22": [4.8, 8.68, 2.32], "La23": [4.47, 5.54, 8.35], "La24": [11.04, 4.44, 4.1], "La25": [1.34, 4.95, 6.2], "La26": [11.62, 10.38, 1.04], "La27": [1.58, 5.58, 10.2], "La28": [1.01, 11.6, 9.94], "La29": [7.2, 2.44, 3.92], "La30": [7.65, 8.65, 12.23], "La31": [7.83, 6.08, 2.73], "La32": [10.48, 10.85, 6.29], "La33": [9.29, 2.31, 6.63], "La34": [1.57, 3.12, 1.08], "La35": [8.09, 5.39, 10.48], "La36": [11.13, 4.41, 8.86], "La37": [4.08, 2.4, 6.28], "La38": [5.24, 2.47, 0.69], "La39": [7.07, 12.0, 6.69], "La40": [11.02, 2.14, 12.18], "La41": [4.62, 4.96, 3.65], "O42": [3.0, 7.71, 3.79], "O43": [6.21, 4.19, 10.94], "O44": [0.93, 1.55, 11.61], "O45": [8.65, 6.51, 12.48], "O46": [6.22, 6.57, 7.38], "O47": [10.91, 5.13, 6.61], "O48": [0.17, 11.58, 5.33], "O49": [8.94, 6.93, 8.77], "O50": [10.26, 6.12, 2.58], "O51": [5.58, 9.43, 6.55], "O52": [8.47, 3.92, 8.38], "O53": [4.4, 3.28, 8.46], "O54": [2.92, 3.92, 11.28], "O55": [3.86, 4.99, 5.91], "O56": [12.84, 6.0, 4.26], "O57": [6.54, 7.21, 10.6], "O58": [2.16, 9.82, 9.03], "O59": [6.74, 2.1, 6.32], "O60": [6.37, 0.97, 2.03], "O61": [1.81, 2.81, 5.64], "O62": [5.86, 7.16, 4.21], "O63": [1.36, 10.24, 11.85], "O64": [5.23, 9.75, 0.22], "O65": [5.13, 9.86, 9.39], "O66": [8.86, 0.67, 4.42], "O67": [4.46, 12.48, 5.9], "O68": [12.52, 8.84, 2.68], "O69": [11.47, 10.37, 8.65], "O70": [3.43, 11.86, 10.85], "O71": [0.65, 5.27, 0.39], "O72": [5.96, 6.87, 1.39], "O73": [3.56, 6.82, 10.21], "O74": [2.58, 9.47, 6.21], "O75": [9.76, 10.01, 4.17], "O76": [1.96, 0.55, 8.1], "O77": [4.83, 2.62, 4.08], "O78": [1.05, 4.01, 8.54], "O79": [11.15, 2.11, 8.19], "O80": [6.52, 4.14, 2.39], "O81": [6.75, 11.35, 4.43], "O82": [8.04, 13.15, 10.68], "O83": [10.39, 4.28, 11.19], "O84": [0.61, 11.32, 2.32], "O85": [4.95, 1.61, 10.93], "O86": [12.11, 9.07, 5.85], "O87": [11.63, 2.87, 2.13], "O88": [8.2, 9.97, 10.22], "O89": [8.64, 4.17, 4.69], "O90": [7.45, 9.22, 2.36], "O91": [10.29, 12.47, 1.75], "O92": [10.29, 8.6, -0.15], "O93": [3.28, 4.7, 1.86], "O94": [2.38, 6.64, 7.57], "O95": [11.16, 2.42, 5.19], "O96": [3.21, 1.4, 1.52], "O97": [11.44, 12.35, 11.29], "O98": [5.79, 12.6, 8.54], "O99": [9.22, 12.53, 7.67], "O100": [3.27, 7.61, 0.82], "O101": [3.46, 10.71, 2.91], "O102": [8.82, 7.14, 4.86], "O103": [11.84, 6.82, 9.96], "O104": [8.43, 9.8, 6.94], "C105": [4.81, 12.5, 3.65]}}, "gap_in_hse06_ev": 4.7, "gap_in_r2scan_ev": 3.69, "levels": [{"charges": "+1/0", "above_valence_edge_in_hse06_ev": 3.68, "below_conduction_edge_in_hse06_ev": 1.02, "above_valence_edge_in_r2scan_ev": 3.03, "notes_on_hse06": ["Here a carrier lies mainly on the film's atoms beyond the defect's first neighbours at charge 0, in a trap that the film has anyway or that the defect made."]}, {"charges": "0/−1", "above_valence_edge_in_hse06_ev": 4.11, "below_conduction_edge_in_hse06_ev": 0.59, "above_valence_edge_in_r2scan_ev": 3.22, "notes_on_hse06": ["Here a carrier lies mainly on the film's atoms beyond the defect's first neighbours at charge 0, in a trap that the film has anyway or that the defect made."]}], "vertical_levels": [{"from_charge": "−1", "to_charge": "0", "above_valence_edge_in_hse06_ev": 0.66, "below_conduction_edge_in_hse06_ev": 4.04}], "gained_by_the_glass_itself_in_hse06_ev": 0.14, "gained_by_the_glass_itself_in_r2scan_ev": 0.01, "states_in_hse06": [{"charge": "+1", "unpaired_electrons": 0, "lowest_of_the_charges_tried_at_fermi_levels": "below 3.68 eV", "formation_energy_in_r2scan_ev": 4.04, "correction_included_in_hse06_ev": -0.15, "bonds_of_the_added_C": "O at 1.27, O at 1.29, O at 1.30 Å", "unpaired_electrons_tried_in_either_method": [0], "starts": {"HSE06": 1, "r²SCAN": 8}, "largest_force_ev_per_angstrom": 0.023, "relaxed_positions_of_atoms_that_moved_over_0.15_angstrom": {"La10": [2.75, 11.84, 0.98], "La28": [1.1, 11.79, 10.03], "La30": [7.89, 8.59, 12.29], "La37": [4.01, 2.35, 6.13], "O42": [3.02, 7.95, 3.76], "O53": [4.41, 3.23, 8.3], "O54": [2.85, 4.01, 11.17], "O57": [6.67, 7.25, 10.67], "O60": [6.81, 1.17, 1.9], "O63": [1.45, 10.37, 11.89], "O64": [4.6, 10.27, 0.49], "O65": [5.1, 9.85, 9.55], "O66": [8.73, 0.53, 4.4], "O67": [4.55, 12.2, 5.56], "O69": [11.33, 10.21, 8.57], "O70": [3.39, 12.04, 10.75], "O72": [6.05, 7.01, 1.38], "O75": [9.65, 9.9, 4.23], "O76": [2.04, 0.59, 7.95], "O77": [4.91, 2.86, 4.19], "O81": [6.21, 11.37, 4.36], "O82": [7.98, 13.05, 10.55], "O84": [0.89, 11.34, 2.42], "O90": [7.37, 9.41, 2.28], "O91": [10.42, 12.26, 1.81], "O96": [3.2, 1.58, 1.21], "O101": [4.1, 10.93, 3.77], "C105": [4.93, 11.5, 4.54]}}, {"charge": "0", "unpaired_electrons": 1, "carriers": "some trapped elsewhere in the film", "lowest_of_the_charges_tried_at_fermi_levels": "above 3.68 eV and below 4.11 eV", "formation_energy_in_r2scan_ev": 7.07, "bonds_of_the_added_C": "O at 1.26, O at 1.29, O at 1.30 Å", "atoms_with_most_spin": [{"atom": "La27", "spin": 0.2, "from_the_added_atom_angstrom": 8.9, "bonds": "O at 2.35, O at 2.35, O at 2.36, O at 2.38, O at 2.43, O at 3.17 Å"}, {"atom": "La9", "spin": 0.15, "from_the_added_atom_angstrom": 8.4, "bonds": "O at 2.29, O at 2.34, O at 2.38, O at 2.38, O at 2.60 Å"}, {"atom": "La6", "spin": 0.14, "from_the_added_atom_angstrom": 5.9, "bonds": "O at 2.28, O at 2.34, O at 2.34, O at 2.40, O at 2.44 Å"}], "other_minima": [{"uncorrected_energy_over_this_in_hse06_ev": 0.33, "unpaired_electrons": 1}, {"uncorrected_energy_over_this_in_hse06_ev": 1.74, "unpaired_electrons": 1, "carriers": "on or beside the defect"}], "unpaired_electrons_tried_in_either_method": [1], "starts": {"HSE06": 3, "r²SCAN": 17}, "largest_force_ev_per_angstrom": 0.043, "relaxed_positions_of_atoms_that_moved_over_0.15_angstrom": {"La1": [4.03, 7.8, 5.75], "La2": [9.65, 11.52, 9.99], "La6": [0.93, 8.7, 7.62], "La8": [3.27, 9.17, 10.91], "La9": [10.52, 8.15, 9.98], "La10": [2.84, 11.79, 0.98], "La13": [3.05, 2.17, 9.92], "La21": [10.8, 5.33, 0.51], "La23": [4.37, 5.54, 8.2], "La26": [11.76, 10.42, 0.9], "La28": [1.16, 12.02, 10.01], "La30": [7.89, 8.67, 12.22], "La31": [7.72, 6.04, 2.93], "La32": [10.42, 10.68, 6.35], "La33": [9.38, 2.18, 6.7], "La36": [11.26, 4.2, 8.92], "La37": [3.94, 2.32, 6.26], "La38": [5.45, 2.38, 0.72], "La39": [7.2, 12.02, 6.79], "La40": [10.96, 1.98, 12.2], "O42": [2.98, 8.0, 3.67], "O43": [6.35, 4.2, 11.07], "O44": [0.83, 1.7, 11.44], "O45": [9.26, 6.86, 11.86], "O47": [11.02, 5.03, 6.7], "O48": [0.02, 11.52, 5.34], "O50": [10.05, 6.03, 2.61], "O52": [8.64, 3.87, 8.39], "O53": [4.54, 3.26, 8.35], "O54": [3.0, 4.11, 11.25], "O58": [2.05, 10.16, 8.96], "O59": [6.97, 2.01, 6.47], "O60": [6.9, 1.16, 1.95], "O63": [1.53, 10.54, 11.87], "O64": [4.58, 10.2, 0.43], "O65": [4.97, 9.82, 9.46], "O67": [4.57, 12.2, 5.49], "O69": [11.17, 9.93, 8.54], "O70": [3.42, 12.19, 10.76], "O72": [6.19, 6.94, 1.3], "O75": [9.57, 9.89, 4.24], "O76": [2.29, 0.8, 7.79], "O77": [4.95, 2.77, 4.32], "O78": [1.17, 4.16, 8.54], "O79": [11.44, 1.96, 8.19], "O81": [6.33, 11.44, 4.42], "O82": [8.05, 12.97, 10.54], "O83": [10.12, 3.89, 11.23], "O84": [0.95, 11.47, 2.46], "O85": [5.13, 1.67, 10.83], "O87": [11.49, 3.05, 2.05], "O88": [7.79, 10.01, 10.27], "O90": [7.32, 9.39, 2.31], "O91": [10.44, 12.24, 1.81], "O92": [10.02, 9.42, -0.36], "O93": [3.13, 4.76, 1.98], "O94": [2.31, 6.82, 7.4], "O96": [3.29, 1.56, 1.15], "O99": [9.36, 12.39, 7.73], "O101": [4.29, 10.9, 3.68], "O103": [11.63, 6.18, 10.29], "O104": [8.24, 9.84, 6.9], "C105": [5.03, 11.51, 4.5]}}, {"charge": "−1", "unpaired_electrons": 0, "carriers": "on or beside the defect", "lowest_of_the_charges_tried_at_fermi_levels": "above 4.11 eV", "formation_energy_in_r2scan_ev": 10.29, "correction_included_in_hse06_ev": 0.26, "bonds_of_the_added_C": "O at 1.29, O at 1.33 Å", "other_minima": [{"uncorrected_energy_over_this_in_hse06_ev": 0.13, "unpaired_electrons": 0}], "unpaired_electrons_tried_in_either_method": [0, 2], "starts": {"HSE06": 2, "r²SCAN": 24}, "largest_force_ev_per_angstrom": 0.04, "relaxed_positions_of_atoms_that_moved_over_0.15_angstrom": {"La2": [9.73, 11.59, 9.98], "La9": [10.32, 8.29, 9.95], "La10": [2.65, 11.75, 1.11], "La21": [10.81, 5.51, 0.46], "La28": [1.19, 11.71, 10.04], "La31": [7.71, 6.05, 2.95], "La37": [4.07, 2.15, 6.28], "La38": [5.3, 2.39, 0.82], "La39": [7.26, 11.99, 7.03], "O42": [3.14, 7.33, 3.79], "O45": [9.22, 6.96, 11.78], "O46": [6.16, 6.42, 7.47], "O50": [10.05, 6.07, 2.57], "O51": [5.58, 9.29, 6.64], "O54": [2.88, 3.96, 11.14], "O59": [6.88, 1.99, 6.51], "O60": [6.78, 1.15, 1.95], "O67": [4.72, 11.97, 5.46], "O69": [11.32, 10.03, 8.61], "O72": [6.22, 6.91, 1.34], "O76": [2.08, 0.53, 7.97], "O77": [4.89, 2.79, 4.35], "O81": [6.71, 11.63, 4.65], "O82": [8.01, 12.96, 10.33], "O83": [10.23, 4.04, 11.19], "O84": [0.65, 11.51, 2.34], "O87": [11.53, 3.1, 2.0], "O88": [7.92, 9.98, 10.14], "O90": [7.37, 9.41, 2.42], "O92": [9.99, 9.51, -0.32], "O96": [3.19, 1.53, 1.26], "O98": [5.56, 12.58, 8.42], "O99": [9.47, 12.43, 7.7], "O101": [3.15, 10.23, 2.68], "O103": [11.74, 6.56, 10.19], "C105": [5.44, 11.23, 4.68]}}]}